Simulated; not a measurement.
{"formula": "ScGa3N4", "space_group": "Cm", "property": "point defect", "of": {"defect": "V on Sc's site"}, "method": {"name": "HSE06 supercell at one k-point, with the atoms relaxed from where r²SCAN left them after a search in PBEsol, and corrected for its size, with r²SCAN's changes of energy in a larger supercell of 144 atoms", "program": "VASP 6.6.1, with our DFT code for the band gap and the permittivities, and pydefect 0.10.1 for the correction", "known_error": "Twelve levels of V to Ni in five semiconductors, none an oxide or halide, lay 0.2 eV too near the valence band on average and up to 0.75; those tests had no larger supercell and no relaxation in the hybrid."}, "notes": ["Charges from +2 to 0 were calculated, in a supercell of 72 atoms whose images lie 9.8 Å apart. There, at one mean-value k-point, away from Γ, VASP relaxed 14 defect structures with PBEsol, and then, with r²SCAN, the best at each charge that the defect held. A relaxation stops, often at its first step in the second functional, once it is predicted to gain under 4 meV more in the first or 8 meV in the second, and that gain is counted. One that runs out of steps may have up to 50 meV left. The size correction (after Kumagai and Oba) uses a static permittivity of 10.5 to 11.8 by axis.", "Only the nearest neighbours are listed, so longer bonds may be left out.", "The remaining notes are on the crystal's structure and ground state.", "The gap in r²SCAN is typically 20 to 30% too narrow, by our tests."], "caution": "Some of these results are doubtful; see the notes after them.", "structure": {"cell": {"a": 11.922, "b": 3.263, "c": 5.664, "beta": 118.33}, "sites": [["Sc", "2a", 0, 0, 0], ["Ga", "2a", 0.2433, 0, 0.9038], ["Ga", "2a", 0.4974, 0, 0.4916], ["Ga", "2a", 0.7493, 0, 0.4161], ["N", "2a", 0.057, 0, 0.7067], ["N", "2a", 0.3067, 0, 0.3015], ["N", "2a", 0.5645, 0, 0.242], ["N", "2a", 0.8014, 0, 0.8011]], "relaxed_in": "r²SCAN", "starting_structure": "an ordered model of a disordered alloy, made by putting other elements into a structure from the Materials Project or the Crystallography Open Database and relaxing it with the learned potential PET-OMat"}, "values": {"host_band_gap_eV": 3.39, "stable_charges": [2, 1, 0], "further_charges_may_be_stable": true, "transition_levels": [{"charges": "+2/+1", "above_valence_band_eV": 1.45, "below_conduction_band_eV": 1.93}, {"charges": "+1/0", "above_valence_band_eV": 2.36, "below_conduction_band_eV": 1.02}], "capture_of_a_carrier": {"charge_before": 2, "captures": "electron", "zero_phonon_line_eV": 1.93, "relaxation_energy_eV": 0.62, "mean_phonon_energy_meV": 92, "huang_rhys_factor": 6.7, "classical_barrier_to_nonradiative_capture_eV": 0.7, "emission_peak_if_radiative_eV": 1.32, "emission_width_at_300_K_eV": 0.58}}, "ground_state": {"method": "r²SCAN", "program": "our DFT code", "energy_above_hull_meV_per_atom": 135, "magnetic_order": "none"}, "notes_on_the_results": {"notes": ["VASP then relaxed the perfect cell and three of the defect's structures in HSE06, on the same lattice. The perfect cell's atoms moved by up to 0.01 Å, which gained 0.01 eV, and the defect's structures were given the same moves beforehand. The valence-band top is the perfect cell's highest level, moved by r²SCAN's step from its k-point to the true top, and the gap of 3.4 eV is HSE06's by our DFT code.", "With r²SCAN, VASP also relaxed the states that are stable or nearly so in a larger supercell, of 144 atoms whose images lie 12.4 Å apart, and corrected them likewise. That changed their energies by 0.00 eV at +2, −0.02 eV at +1 and −0.01 eV at 0. HSE06 wasn't run in that cell, and its energies at those charges are given the same changes.", "As the Fermi level rises through the gap, the defect's charge goes from +2 to +1, then 0. (+2/+1) lies 1.45 eV above the valence-band top and 1.93 eV below the conduction-band bottom. (+1/0) lies 2.36 eV above the valence-band top and 1.02 eV below the conduction-band bottom. No negative state was found to be stable in the gap.", "Counting from the valence-band top, the study from r²SCAN's energies, in the same gap, has (+2/+1) at 1.84 eV; (+1/0) at 2.65 eV.", "At a charge of +2, it has 4 N at 1.80 to 1.84 Å, where Sc had 4 N at 2.03 to 2.08 Å. At a charge of +1, with one unpaired electron and 87% of the atoms' spin on one V, it has 4 N at 1.86 to 1.93 Å, where Sc had 4 N at 2.03 to 2.08 Å. At a charge of 0, with two unpaired electrons and 91% of the atoms' spin on one V, it has 4 N at 1.95 to 2.02 Å, where Sc had 4 N at 2.03 to 2.08 Å.", "The defect's own relaxation in HSE06 gained 0.02 eV at +2, 0.01 eV at +1 and 0.01 eV at 0.", "At a charge of +2 the defect can capture an electron from the conduction-band bottom, which frees 1.93 eV. The atoms then move, by 1.0 amu^½ Å in mass-weighted distance, and give 0.62 eV to phonons, so the emission peaks at 1.32 eV. Of that relaxation, 0.14 eV is the correction for the cell's size, mostly for the ions' polarisation beyond it. The motion and its forces are only those within the cell. By the forces that set off that motion, the phonons' mean energy is 92 meV, and so the Huang–Rhys factor is 6.7. That makes the band 0.56 eV wide at half its height in the cold, and 0.58 eV at 300 K. The two states' parabolas cross 0.70 eV up, which is the classical barrier to capture without light. Any error in HSE06's gap passes into these energies. Stiff modes rule the phonons' mean energy, so the Huang–Rhys factor is a lower bound. This isn't the light of a transition within V's own d or f shells, which wasn't calculated. In our one test, HSE06 put the emission of C in GaN 0.6 eV too low.", "Where V has a partly filled d or f shell, its levels are less sure, since its starting structures and spins are r²SCAN's, and a hybrid too can misplace such a shell. No run was made at a negative charge, since the search stops where PBEsol shows no level of the defect's own for more electrons, so such a state isn't ruled out.", "HSE06 often makes so wide a gap too narrow, by a few tenths of an eV or, in the widest, by over 2 eV, so levels may lie further from one edge or both than is given, and one just inside the true gap may be missed."]}, "run_times": {"this_property": ["Our DFT code, r²SCAN single point (8 atoms, 96 k-points): 5 s on 4 vCPUs (Intel Xeon 6975P-C).", "Our DFT code, HSE06 single point with band energies (8 atoms, 108 k-points, bands at 4 k-points): 42 s on 16 vCPUs (AMD EPYC).", "Our DFT code, r²SCAN single point with band energies (8 atoms, 225 k-points, bands at 4 k-points): 8 s on 4 vCPUs (AMD EPYC 9R45).", "Our DFT code, r²SCAN DFPT Γ-point phonons, permittivity and Born charges with their ground state (8 atoms, 160 k-points, further k-points of its own for the field's response): 17 s on 16 vCPUs (AMD EPYC).", "pydefect, finite-size charge corrections, 13 runs: 2 to 3 s each on 4 vCPUs (AMD EPYC), summing to 31 s.", "Its runs, timed or not, include those on the perfect crystal, and the semilocal search for the defect's structures."]}}